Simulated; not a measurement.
{"formula": "BaSr12Ag6", "space_group": "Im-3", "property": "orbital make-up of the electronic states", "method": {"name": "r²SCAN, with Löwdin's projections of the states", "program": "our DFT code", "known_error": "In our tests on 61 crystals, our DFT code and VASP agreed within 0.05 eV on a centre and 1 point on a share nine times in ten, but another choice of orbitals often changes a share by 10 to 60% of itself, and typically moves a centre by 0.1 eV, or by 0.3 for an early metal's d and 0.7 for a metal's p."}, "notes": ["Our DFT code projects the states on free atoms' orbitals, made orthogonal by Löwdin's method, and our own script averages over energy, so counts and shares are approximate."], "caution": "Some of these results are doubtful; see the notes after them.", "values": {"filled_shells": null, "shares_at_the_fermi_level_percent": null}, "structure": {"cell": {"a": 11.685}, "sites": [["Ba", "2a", 0, 0, 0], ["Sr", "24g", 0, 0.1825, 0.3127], ["Ag", "12e", 0.1187, 0, 0.5]], "relaxed_in": "r²SCAN", "starting_structure": "a calculated one from the Alexandria database"}, "ground_state": {"method": "r²SCAN", "program": "our DFT code", "energy_above_hull_meV_per_atom": 39, "magnetic_order": "ferrimagnetic"}, "notes_on_the_results": {"notes": ["A run for this analysis departs from the ground state's: a moment differs by 0.35 μB. So one of the two isn't converged, or they are in different states. For that reason its figures, which follow, don't count as the crystal's values. Filled states per atom, of the shells that this analysis covers, with their centre, and in brackets their mean energies around the 10% and the 90% mark: Ba 5p, 6.0 electrons at −14.67 eV (−14.69 to −14.65); Ag 4d, 9.9 electrons at −5.09 eV (−5.64 to −4.64). Energies are from the Fermi level, and states are counted down to −12 eV, or −17 for Ba 5p. A shell may have gaps between its marks, and a little weight in a distant band can pull either one far out.", "A run for this analysis departs from the ground state's: a moment differs by 0.35 μB. So one of the two isn't converged, or they are in different states. For that reason its figures, which follow, don't count as the crystal's values. States at the Fermi level, per eV and per atom of each element: Ba 5d 1.176, Sr 4d 0.667 and Ag 4d 0.021. So the states there are 9% Ba 5d, 60% Sr 4d, 1% Ag 4d and 30% in other orbitals. The d shells of Ba and Sr are wide enough to take in part of their neighbours' states, so their shares can be too high. All the states, of both spins, per eV and atom: 0.702 at the Fermi level. Below it they average 0.603 over 0.3 eV and 0.578 over 1.5 eV, and above it 1.065 and 1.225. Within 1.5 eV of the Fermi level, and averaged over about 0.1 eV, that density is highest (1.81) at +0.75 eV, and stays above half of that from +0.03 to +1.03 eV. It is lowest (0.25) at −1.10 eV.", "The remaining notes are on the crystal's structure and ground state.", "DFT often gives a metal weak moments that the real one lacks, so this one's may not be real."]}, "run_times": {"this_property": ["Our DFT code, r²SCAN single point with density of states, 8 runs (19 atoms, 8×8×8 k-mesh for the density of states, spin-polarised): from 2.0 min (5×5×5 k-mesh) to 6.2 min (7×7×7 k-mesh) on 16 vCPUs (Intel Xeon), summing to 33 min.", "Of these, the runs added for the analysis of the shells (methods run: r²SCAN) used 4.6 vCPU-hours.", "Of these, the runs added for the analysis of the Fermi level (methods run: r²SCAN) used 4.2 vCPU-hours.", "A calculation may also rest on runs that weren't added for it."]}}